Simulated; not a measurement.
{"formula": "Na2CeTiSe4", "space_group": "P2/m", "property": "altermagnetism and spin splitting", "method": {"name": "r²SCAN", "program": "dft", "known_error": "Its classing of a given order agreed with a second analysis for all 137 antiferromagnets in our tests, so it is as sure as the calculated order and structure."}, "notes": ["These values belong to the calculated collinear order, which may well not be the real one, and another order would have others.", "The remaining notes are on the crystal's structure and ground state.", "r²SCAN leaves the 4f electron of trivalent Ce at the Fermi level, which can make an insulator a metal. A partly filled 4f shell has several states in r²SCAN, and a calculation can end in one that is up to 0.1 eV per atom above the lowest.", "Beside the open 4f shell of trivalent Ce, Eu or Yb, the gap in r²SCAN usually opens at the 4f levels, and was 4 to 8 times too narrow in our tests on five oxides.", "r²SCAN can choose the wrong magnetic order, or give one to a crystal that really has none."], "caution": "The crystal's structure or ground state is in some doubt; see the notes after the results.", "values": {"is_altermagnet": false, "largest_spin_moment_within_a_sphere_μB": 0.99}, "structure": {"cell": {"a": 7.059, "b": 4.107, "c": 7.263, "beta": 108.71}, "sites": [["Na", "1a", 0, 0, 0], ["Na", "1e", 0.5, 0.5, 0], ["Ce", "1f", 0, 0.5, 0.5], ["Ti", "1g", 0.5, 0, 0.5], ["Se", "2m", 0.2729, 0, 0.7291], ["Se", "2n", 0.2808, 0.5, 0.2811]], "relaxed_in": "r²SCAN", "starting_structure": "a calculated one from the Alexandria database"}, "ground_state": {"method": "r²SCAN", "program": "dft", "energy_above_hull_meV_per_atom": 58, "magnetic_order": "antiferromagnetic"}, "notes_on_the_results": {"notes": ["In the calculated order, Ti spins are opposed in all of the Ti–Ti pairs at 4.11 Å. In the calculated order, Ce spins are opposed in all of the Ce–Ce pairs at 4.11 Å. The real crystal's pattern can be another.", "It isn't an altermagnet, since a translation takes one spin's atoms to the other's, which makes the two spins' bands the same at every k-point. None of the orders that were searched is one.", "The remaining notes are on the crystal's structure and ground state.", "Against the structure on which the magnetic orders were first compared, the lowest one's relaxation strains the crystal by up to 1.7% and shifts atoms by up to 0.08 Å."]}}